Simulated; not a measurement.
{"material": "amorphous SiO₂/largely crystalline HfO₂ with an oxide layer of 75% B and 25% Ce", "family": "dipole layers between amorphous silica and largely crystalline hafnia", "design": {"dopant": "B", "codopant": "Ce", "share": 25}, "added_cations_1e14_per_cm2": {"B": 5.44, "Ce": 1.81}, "method": "Learned potentials made this structure. NEP89 quenched the two films, and PET-MAD relaxed them, and then, with every mass set to 25 u, melted the middle of the stack at 5000 K, held it at 3200 K for 4.5 ps, cooled it to 1400 K in 9 ps and then to 100 K, and relaxed it. r²SCAN at 500 eV (PAW, Γ point, dipole correction) then relaxed it for up to 12 steps, towards 0.12 eV/Å. Atoms tagged 0 stayed where the potentials put them, and those tagged 2 moved as one body. The undoped stacks' and crystalline oxides' values were calculated beforehand in the DFT code, with the same PAW files. A threshold shift is the vacuum step of a blank, which is the same stack with a layer of HfO₂, less this stack's.", "check_against_measurements": "This method missed its check: for six elements, differences between mean shifts were 0.32 V off, where 0.25 was allowed and predicting no change gives 0.44. That supports a large change's direction, and not its size. The other quantities are unchecked. No measured shift was compared for B. No measured shift was compared for Ce.", "limits": "There is no silicon channel, gate metal or fixed charge, and the layer was put at the interface by hand. The potentials have no explicit long-range electrostatics. PET-MAD's energies favour large dipoles more than r²SCAN's do, so it probably exaggerates differences between layers. The slab's free faces can set its gap. The melt's height is fixed by an assumed volume for each oxide, which the added thickness mostly repeats.", "note": "This is one small glass. Its step scatters from glass to glass by 0.6 to 1.2 V, depending on the layer, so only the mean of many is a prediction. A state's shares are as the DFT code divides it among the atoms, and another division would give other shares.", "zero_of_the_shifts": "The blank only adds HfO₂ to HfO₂, which should shift nothing, yet its vacuum step lies 0.26 ± 0.05 V from that of the stack with no layer, for an unknown cause. So the zero of these shifts is unsure by about that much, and those from the blank were mostly more negative than the measured ones.", "threshold_shift_of_all_cells_V": {"mean": -0.508, "standard_error": 0.073, "cells": 122, "mean_from_the_stack_with_no_layer": -0.241}, "r2SCAN": {"vacuum_step_hafnia_less_silica_eV": -1.898, "slab_gap_eV": 1.809, "highest_filled_state_shares": {"Si": 0.02, "O": 0.94, "Hf": 0.01, "B": 0.01, "Ce": 0.01}, "lowest_empty_state_shares": {"Si": 0.0, "O": 0.04, "Hf": 0.0, "B": 0.0, "Ce": 0.95}, "threshold_shift_V": 0.282, "largest_force_left_eV_per_angstrom": 0.101, "dopants": {"B": {"effective_coordination_number": 2.96, "oxygen_bond_angstrom": 1.362, "share_of_its_oxygens_on_Si": 0.36, "share_of_its_oxygens_on_Hf": 0.36}, "Ce": {"effective_coordination_number": 4.7, "oxygen_bond_angstrom": 2.222, "share_of_its_oxygens_on_Si": 0.2, "share_of_its_oxygens_on_Hf": 0.7}}, "Si_O_Si_bridges": 44, "oxygens_on_one_Si": 8, "O_O_bonds": 0}, "structure_from_the_learned_potentials": {"cell_angstrom": [10.5, 10.5, 29.0], "elements": "Si O Si O O O O O O Si O O O O Si Si O Si O Si O O O O Si O Si Si O O Si O O Si Si Si O O O Si O Si O O O Si Si Si Si O O O O O O O O O O O Si Si O O Si O O Si O O O O Hf O O O O O O O O O O O Hf Hf Hf O Hf O O O O O Hf Hf O O Hf O Hf O O O Hf O O O O Hf Hf O O Hf O O O O Hf Hf O O Hf Hf O O Hf O O Hf O O O Hf Hf O O O Hf O Hf O Hf O B O O B O O O O O B O B B O O Ce O B O O Ce", "tags": "111010101100101011100001100001100000100110101101111001101110001000011100111121222112111212221112212122221211222122212111211211122111122112212222111111111111111111111", "positions_angstrom": [[5.059, 9.807, 11.466], [10.3, 0.781, 10.225], [2.133, 9.288, 12.683], [9.895, 1.526, 6.249], [6.051, 2.318, 12.367], [2.95, 8.216, 5.527], [3.684, 9.528, 12.291], [3.954, 6.67, 8.951], [8.704, 2.124, 11.663], [8.967, 0.622, 11.143], [7.539, 0.433, 5.48], [5.524, 9.154, 5.452], [1.513, 7.948, 11.955], [8.316, 4.594, 7.892], [7.496, 10.044, 13.521], [4.426, 3.384, 8.775], [2.84, 1.924, 13.449], [7.234, 4.175, 9.077], [1.898, 2.145, 10.693], [0.412, 2.685, 6.792], [1.203, 8.597, 7.438], [1.874, 0.763, 8.416], [1.94, 2.366, 6.375], [7.536, 5.287, 10.215], [7.807, 5.314, 11.806], [10.326, 4.081, 6.227], [7.068, 9.426, 5.922], [8.041, 10.284, 8.521], [0.317, 2.795, 8.421], [5.167, 8.649, 10.309], [1.727, 1.744, 12.291], [9.375, 7.399, 7.472], [2.1, 6.208, 7.021], [9.219, 7.242, 5.855], [4.06, 9.236, 6.181], [2.875, 1.327, 7.226], [7.362, 3.085, 16.777], [3.12, 4.274, 8.446], [8.546, 5.795, 5.53], [9.45, 3.089, 12.73], [6.188, 9.872, 12.6], [1.636, 7.568, 6.248], [7.756, 8.512, 14.037], [5.764, 4.244, 8.421], [7.02, 2.739, 9.892], [5.762, 2.184, 10.804], [8.265, 1.59, 6.357], [4.064, 8.256, 9.187], [1.447, 7.676, 10.36], [4.502, 3.098, 10.352], [7.887, 10.383, 10.131], [0.289, 7.352, 5.322], [3.415, 0.221, 6.182], [7.938, 6.89, 12.224], [2.609, 8.666, 9.783], [9.588, 9.929, 8.186], [2.512, 0.853, 17.998], [5.209, 0.673, 10.596], [8.81, 10.304, 12.554], [7.849, 1.303, 7.936], [10.303, 8.498, 8.235], [2.657, 5.803, 8.496], [1.624, 6.173, 9.725], [7.112, 9.356, 7.554], [8.732, 4.411, 6.348], [4.313, 8.902, 7.732], [8.168, 8.371, 5.32], [0.952, 1.643, 9.456], [1.333, 0.143, 12.297], [0.003, 8.145, 9.797], [4.19, 2.051, 7.872], [7.878, 3.098, 5.856], [5.93, 1.9, 15.897], [4.366, 3.054, 16.581], [0.745, 5.931, 20.059], [5.973, 0.956, 17.858], [0.762, 4.218, 23.678], [4.418, 3.211, 19.422], [4.263, 4.219, 23.679], [0.763, 9.468, 23.679], [9.515, 1.809, 21.669], [4.347, 0.402, 15.995], [0.743, 3.179, 19.933], [7.763, 9.466, 23.678], [6.212, 7.202, 19.531], [3.912, 4.584, 17.898], [2.405, 7.239, 19.521], [4.264, 9.467, 23.679], [4.333, 10.159, 17.965], [6.014, 9.784, 21.859], [6.012, 1.811, 21.67], [9.514, 9.784, 21.858], [7.832, 8.338, 19.614], [9.534, 5.814, 18.065], [0.677, 4.604, 18.515], [2.512, 8.317, 23.25], [4.26, 7.027, 23.617], [8.138, 6.384, 14.569], [9.514, 3.067, 23.252], [2.701, 8.823, 18.291], [4.264, 5.652, 22.149], [7.765, 4.218, 23.68], [7.766, 7.025, 23.619], [4.265, 1.777, 23.626], [9.494, 7.357, 19.514], [2.513, 4.536, 21.861], [1.051, 10.312, 16.098], [2.245, 5.889, 18.037], [9.514, 4.531, 21.857], [6.014, 3.067, 23.252], [9.514, 8.316, 23.25], [7.79, 0.746, 20.087], [0.763, 7.025, 23.623], [4.265, 0.405, 22.153], [2.508, 7.063, 21.665], [4.276, 0.614, 19.937], [0.764, 1.776, 23.625], [10.185, 8.4, 17.684], [7.939, 4.537, 18.161], [0.916, 9.944, 18.33], [2.515, 1.814, 21.671], [9.647, 3.31, 17.934], [9.477, 1.89, 19.557], [2.513, 3.069, 23.254], [0.813, 0.676, 20.005], [0.712, 8.478, 19.844], [2.547, 2.12, 19.571], [6.015, 4.534, 21.861], [6.014, 7.06, 21.667], [6.099, 1.867, 19.608], [6.262, 5.803, 17.788], [2.246, 3.42, 17.926], [9.739, 0.7, 17.949], [7.765, 0.402, 22.152], [0.763, 5.654, 22.149], [0.738, 2.651, 15.718], [1.91, 9.066, 14.274], [7.763, 1.775, 23.621], [0.765, 0.404, 22.152], [7.772, 5.789, 19.956], [7.766, 5.651, 22.15], [9.517, 7.06, 21.667], [6.013, 8.317, 23.249], [2.514, 9.788, 21.862], [0.95, 9.264, 15.225], [7.664, 3.183, 19.567], [8.338, 7.8, 16.515], [7.992, 7.253, 13.518], [4.237, 6.159, 19.845], [6.6, 4.621, 12.633], [5.312, 8.541, 18.437], [4.357, 5.863, 16.423], [7.322, 0.548, 14.807], [7.58, 7.22, 15.55], [5.849, 3.244, 14.449], [6.177, 3.424, 13.175], [5.59, 6.299, 16.579], [9.212, 4.592, 12.175], [10.353, 8.417, 15.312], [9.35, 1.897, 16.008], [0.497, 2.679, 12.77], [9.632, 8.207, 16.459], [8.873, 2.914, 14.226], [6.224, 7.14, 15.751], [2.623, 1.774, 15.661]]}, "structure_after_r2SCAN": {"cell_angstrom": [10.5, 10.5, 29.0], "elements": "Si O Si O O O O O O Si O O O O Si Si O Si O Si O O O O Si O Si Si O O Si O O Si Si Si O O O Si O Si O O O Si Si Si Si O O O O O O O O O O O Si Si O O Si O O Si O O O O Hf O O O O O O O O O O O Hf Hf Hf O Hf O O O O O Hf Hf O O Hf O Hf O O O Hf O O O O Hf Hf O O Hf O O O O Hf Hf O O Hf Hf O O Hf O O Hf O O O Hf Hf O O O Hf O Hf O Hf O B O O B O O O O O B O B B O O Ce O B O O Ce", "tags": "111010101100101011100001100001100000100110101101111001101110001000011100111121222112111212221112212122221211222122212111211211122111122112212222111111111111111111111", "positions_angstrom": [[5.192, 9.779, 11.409], [10.361, 0.783, 10.22], [2.27, 9.276, 12.617], [9.895, 1.526, 6.249], [6.076, 2.3, 12.355], [2.95, 8.216, 5.527], [3.807, 9.538, 12.215], [3.954, 6.67, 8.951], [8.768, 2.077, 11.727], [9.038, 0.603, 11.123], [7.539, 0.433, 5.48], [5.524, 9.154, 5.452], [1.588, 7.952, 11.936], [8.316, 4.594, 7.892], [7.665, 9.927, 13.437], [4.426, 3.384, 8.775], [3.002, 1.869, 13.395], [7.241, 4.175, 9.07], [1.98, 2.128, 10.664], [0.412, 2.685, 6.792], [1.203, 8.597, 7.438], [1.874, 0.763, 8.416], [1.94, 2.366, 6.375], [7.567, 5.255, 10.228], [7.896, 5.26, 11.803], [10.326, 4.081, 6.227], [7.068, 9.426, 5.922], [8.041, 10.284, 8.521], [0.317, 2.795, 8.421], [5.25, 8.628, 10.251], [1.851, 1.73, 12.263], [9.375, 7.399, 7.472], [2.1, 6.208, 7.021], [9.219, 7.242, 5.855], [4.06, 9.236, 6.181], [2.875, 1.327, 7.226], [7.719, 2.826, 16.769], [3.12, 4.274, 8.446], [8.546, 5.795, 5.53], [9.578, 3.048, 12.747], [6.335, 9.788, 12.54], [1.636, 7.568, 6.248], [7.962, 8.434, 13.993], [5.764, 4.244, 8.421], [7.072, 2.742, 9.894], [5.81, 2.184, 10.786], [8.265, 1.59, 6.357], [4.095, 8.25, 9.177], [1.478, 7.692, 10.339], [4.538, 3.083, 10.348], [7.923, 10.397, 10.133], [0.289, 7.352, 5.322], [3.415, 0.221, 6.182], [8.041, 6.847, 12.172], [2.646, 8.681, 9.774], [9.588, 9.929, 8.186], [2.894, 0.605, 17.954], [5.308, 0.659, 10.567], [8.972, 10.206, 12.486], [7.849, 1.303, 7.936], [10.303, 8.498, 8.235], [2.657, 5.803, 8.496], [1.63, 6.182, 9.722], [7.112, 9.356, 7.554], [8.732, 4.411, 6.348], [4.313, 8.902, 7.732], [8.168, 8.371, 5.32], [0.986, 1.661, 9.449], [1.432, 0.13, 12.311], [0.03, 8.167, 9.799], [4.19, 2.051, 7.872], [7.878, 3.098, 5.856], [6.257, 1.723, 15.862], [4.669, 2.8, 16.58], [1.122, 5.68, 20.019], [6.331, 0.712, 17.8], [1.153, 3.958, 23.634], [4.797, 2.947, 19.391], [4.655, 3.958, 23.634], [1.154, 9.207, 23.634], [9.906, 1.549, 21.625], [4.684, 0.192, 15.93], [1.107, 2.932, 19.904], [8.155, 9.206, 23.634], [6.592, 6.952, 19.493], [4.265, 4.341, 17.887], [2.785, 6.992, 19.475], [4.656, 9.206, 23.634], [4.701, 9.914, 17.908], [6.406, 9.524, 21.814], [6.403, 1.551, 21.625], [9.906, 9.523, 21.814], [8.218, 8.071, 19.567], [9.898, 5.562, 18.023], [1.043, 4.346, 18.482], [2.904, 8.056, 23.205], [4.652, 6.766, 23.572], [8.501, 6.286, 14.452], [9.906, 2.807, 23.207], [3.076, 8.577, 18.255], [4.655, 5.392, 22.104], [8.157, 3.957, 23.635], [8.157, 6.765, 23.575], [4.656, 1.517, 23.581], [9.882, 7.101, 19.469], [2.905, 4.276, 21.816], [1.381, 10.106, 16.112], [2.605, 5.645, 18.007], [9.906, 4.271, 21.812], [6.405, 2.806, 23.208], [9.906, 8.056, 23.205], [8.17, 0.486, 20.039], [1.155, 6.765, 23.578], [4.656, 0.144, 22.109], [2.899, 6.802, 21.62], [4.668, 0.342, 19.886], [1.156, 1.516, 23.58], [10.575, 8.135, 17.629], [8.301, 4.293, 18.149], [1.287, 9.7, 18.29], [2.907, 1.554, 21.626], [10.002, 3.059, 17.899], [9.842, 1.635, 19.512], [2.905, 2.808, 23.209], [1.201, 0.425, 19.961], [1.092, 8.227, 19.803], [2.918, 1.863, 19.528], [6.406, 4.274, 21.816], [6.406, 6.8, 21.622], [6.474, 1.595, 19.564], [6.616, 5.529, 17.755], [2.607, 3.169, 17.913], [10.095, 0.46, 17.915], [8.156, 0.142, 22.107], [1.155, 5.393, 22.104], [1.057, 2.409, 15.683], [2.192, 9.017, 14.214], [8.155, 1.515, 23.576], [1.157, 0.144, 22.108], [8.147, 5.528, 19.917], [8.157, 5.391, 22.105], [9.908, 6.799, 21.622], [6.405, 8.057, 23.204], [2.906, 9.528, 21.817], [1.256, 9.106, 15.193], [8.027, 2.924, 19.536], [8.698, 7.553, 16.48], [8.208, 7.192, 13.46], [4.615, 5.895, 19.802], [6.716, 4.577, 12.678], [5.676, 8.287, 18.411], [4.705, 5.603, 16.398], [7.546, 0.434, 14.726], [7.944, 6.959, 15.529], [6.094, 3.128, 14.484], [6.307, 3.364, 13.188], [5.942, 6.024, 16.555], [9.302, 4.537, 12.176], [10.671, 8.247, 15.258], [9.672, 1.697, 15.964], [0.634, 2.677, 12.739], [9.991, 7.973, 16.417], [9.094, 2.83, 14.275], [6.597, 6.845, 15.727], [2.964, 1.549, 15.597]]}, "run_times": ["melt and quench of 2 cells with the learned potential PET-MAD, 64 runs (165 atoms): 2,127 to 4,550 s each on 4 vCPUs (AMD EPYC, Intel Xeon).", "r²SCAN relaxation, 126 runs (165 atoms): 375 to 9,217 s each on 16 vCPUs (AMD EPYC, Intel Xeon).", "HSE06 single point, 3 runs (165 atoms): 893 to 955 s each on 16 vCPUs (Intel Xeon).", "r²SCAN relaxation, with no result as it passed its time limit: 21,604 s on 16 vCPUs (Intel Xeon)."]}